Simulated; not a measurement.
{"formula": "FrAmF6", "space_group": "R-3", "property": "relaxed structure and formation energy", "method": {"name": "r²SCAN", "program": "dft", "known_error": "On compounds of Pa to Cm in our tests, with or without rVV10, it missed over 50 measured formation enthalpies by 0.07 to 0.08 eV per atom and 147 volumes by 2.2% on average."}, "notes": ["DFT took every step of the relaxation. No distortion of lower symmetry was looked for, except any that an order of spins or orbitals brings, so the crystal may be unstable against one.", "The values with spin–orbit coupling rest on a further run, with no atom moved and the spins started along c. All the others leave it out. With Pa to Cm we haven't tested the coupling's effect on the formation energy against measurement, and it can differ much between functionals and between programs.", "The hull is built from a list of measured and predicted phases of these elements, in the same method. Most of those were relaxed by a learned potential and then loosely by DFT, which in a few left the potential's cell as it was.", "The density takes Am's mass number as 243.", "Nearly all the compounds of Am and Fr from which the hull is built are copies of like elements' compounds, so a missing competing phase is likelier than usual.", "A partly filled 5f shell has several states in r²SCAN, and a calculation can end in one that is up to 0.1 eV per atom above the lowest, with another gap and another ranking of the magnetic orders. In our tests against measurement, r²SCAN bound trivalent americium too weakly, by about 0.8 eV for each Am atom, and tetravalent by 0.4. So it can make americium divalent where it really isn't.", "The moments on americium are the spins alone, without the orbital moment. In trivalent americium, the usual kind, the orbital moment cancels the spin, so americium may really have no moment.", "Francium and americium have no stable isotopes, so this crystal is radioactive.", "With spin–orbit coupling a gap in r²SCAN is usually too narrow, so it needn't be nearer the real one than the gap without.", "r²SCAN can choose the wrong magnetic order, or give one to a crystal that really has none."], "caution": "Some of these results are doubtful; see the notes after them.", "structure": {"cell": {"a": 8.12, "c": 8.39}, "sites": [["Fr", "3a", 0, 0, 0], ["Am", "3b", 0, 0, 0.5], ["F", "18f", 0.0472, 0.2223, 0.6458]], "relaxed_in": "r²SCAN", "before_relaxation": {"source": "a guess, made by putting other elements into another crystal's structure, with its cell estimated from like compounds, by learned potentials and a fit to DFT's volumes", "space_group": "R-3", "cell": {"a": 8.071, "c": 8.367}, "sites": [["Fr", "3a", 0, 0, 0], ["Am", "3b", 0, 0, 0.5], ["F", "18f", 0.0511, 0.2268, 0.651]]}}, "values": {"formation_energy_eV_per_atom": -3.144, "energy_above_hull_meV_per_atom": 0, "band_gap_eV": 1.81, "gap_is_direct": true, "least_direct_gap_eV": 1.81, "density_g_per_cm3": 6.03, "volume_Å3_per_atom": 19.96, "magnetic_order": "ferromagnetic", "kind_of_order_is_decided_in_this_method": false, "net_moment_μB_per_formula_unit": 4.0, "formation_energy_with_spin_orbit_eV_per_atom": -3.225, "band_gap_with_spin_orbit_eV": 1.56, "dimensions_of_bonding": 3, "is_polar": false, "nearest_neighbours_Å": {"Am–F": 2.05, "Fr–F": 3.17}, "neighbours": {"Fr": "12 F (6 at 3.17 and 6 at 3.40 Å) [FrF₁₂ cuboctahedron]", "Am": "6 F at 2.05 Å [AmF₆ octahedron]", "F": "1 Am at 2.05 Å and 2 Fr at 3.17 and 3.40 Å"}, "lowest_mixture_of_other_formulas": [{"formula": "Fr2AmF7", "space_group": "C2/c", "share_of_atoms": 0.625, "formation_energy_eV_per_atom": -3.082, "structure_is_by_analogy": true}, {"formula": "AmF5", "space_group": "I4/m", "share_of_atoms": 0.375, "formation_energy_eV_per_atom": -3.015, "structure_is_by_analogy": true}], "energy_above_that_mixture_meV_per_atom": -88}, "notes_on_the_results": {"notes": ["The lowest orders that were compared lie within 1 meV per magnetic atom of each other, so in this method the crystal would order only below about 10 K, if at all, unless other pairs of spins couple more strongly.", "The formation energy is relative to bcc Fr (a calculated form, as the solid has never been made), distorted double hcp Am (antiferromagnetic in r²SCAN, unlike the real metal) and F₂ molecules.", "Another structure of this formula, one built by analogy with a form of NaUF₆, in space group Fm-3m, lies 37 meV per atom above the crystal.", "The relaxed crystal is itself among the listed phases, one built by analogy with a form of CsUF₆.", "The magnetic order is undecided, since the lowest states are too close to rank with confidence.", "The band gap is direct, at the zone-boundary point k = (0.5, 0, 0.5). Both edges of the gap belong to the majority spin. The valence bands are as high at the zone-boundary point k = (0.5, 0.5, 0), to within 0.01 eV. The conduction bands are as low at a point near k = (0.04, 0, 0.67), to within 0.01 eV. r²SCAN puts the filled 5f levels of americium too high and the empty ones too low, so the real gap may be much wider than r²SCAN's, as it was by 1.5 to 2 eV in our tests of three dioxides. Here k is in the reciprocal axes of the conventional cell."]}, "run_times": {"relaxation_and_ground_state": ["r²SCAN single point, 5 runs (spin-polarised): from 16 s (8 atoms, 4×4×4 k-mesh, light settings) to 61 s (8 atoms, 250 k-points) on 4 vCPUs (Intel Xeon), summing to 2.3 min.", "r²SCAN single point, 10 runs (spin-polarised): from 15 s (16 atoms, 3×3×3 k-mesh, light settings) to 2.2 min (32 atoms, 108 k-points) on 16 vCPUs, summing to 7.1 min.", "r²SCAN relaxation (8 atoms, 81 k-points, spin-polarised, 5 steps): 30 s on 16 vCPUs (AMD EPYC).", "r²SCAN single point with band energies, 2 runs (8 atoms, 432 k-points, spin-polarised): 31 s (bands at 71 k-points) and 38 s (bands at 68 k-points) on 16 vCPUs (Intel Xeon).", "r²SCAN single point with band energies (8 atoms, 54 k-points, bands at 14 k-points, spin-polarised): 24 s on 4 vCPUs (Intel Xeon).", "r²SCAN+SOC single point with band energies, 2 runs (8 atoms, 54 k-points): 25 s (bands at 14 k-points) and 2.4 min (with a search for the band edges over many further k-points) on 16 vCPUs.", "Together these used 3.3 vCPU-hours."]}}